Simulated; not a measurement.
{"formula": "Ga(SO4)F", "space_group": "P-1", "property": "lattice thermal conductivity", "of": {"temperature_K": 600}, "method": {"name": "the phonons' Boltzmann equation with three-phonon, four-phonon and isotope scattering, and wave-like tunnelling between branches, on forces from r²SCAN", "program": "The DFT code, phono3py 4.13 and FourPhonon 1.3, with our own scripts for the force constants", "known_error": "In our test of r²SCAN near 300 K on 7 crystals with such strongly damped phonons, it was typically a factor of 1.4 from the measured value, and mostly too low."}, "notes": ["The crystal is taken as perfectly ordered, and any mixing of its elements on one kind of site, as in a solid solution, would usually lower the conductivity, and greatly if their masses differ widely.", "The conductivity is a mean over directions, for the perfect lattice as it is at 0 K, whether or not that survives to this temperature.", "The force constants were fitted to the forces in 142 randomly displaced supercells, with Born charges found by perturbation theory with r²SCAN.", "The strongest bonds set the cubic forces' share, which says little of a loosely held atom.", "The carriers' medians are weighted by the heat that each mode carries, and that of the free path needn't be the product of the other two. These medians follow whichever modes still carry the heat, so more scattering can raise them.", "Branches are counted from the lowest at each wavevector.", "The phonons' mesh has 567 wavevectors, and a listed mode's share of the heat is that of all its equivalent wavevectors together. The modes nearest Γ also stand for the longer waves that the mesh misses, so their shares, and those of the lowest frequencies, depend on the mesh. The four-phonon rates are sampled at random, so the lifetime and share of a mode that is scattered mostly that way can be far off.", "Tunnelling between branches is in the conductivity, and is left out of the shares of the heat and of the medians.", "An element's sites are numbered in the order in which the structure lists them.", "Wavevectors q are in the reciprocal axes of the conventional cell.", "The remaining notes are on the crystal's structure and ground state.", "The gap in r²SCAN is typically 20 to 30% too narrow, by our tests."], "caution": "Some of these results are doubtful; see the notes after them.", "structure": {"cell": {"a": 5.101, "b": 5.053, "c": 7.24, "alpha": 67.61, "beta": 68.44, "gamma": 83.83}, "sites": [["Ga", "1a", 0, 0, 0], ["Ga", "1g", 0, 0.5, 0.5], ["S", "2i", 0.3595, 0.0698, 0.2616], ["O", "2i", 0.2403, 0.2016, 0.4229], ["O", "2i", 0.2159, 0.1703, 0.1045], ["O", "2i", 0.3392, 0.8433, 0.8468], ["O", "2i", 0.3325, 0.7541, 0.369], ["F", "2i", 0.0627, 0.351, 0.7628]], "relaxed_in": "r²SCAN", "starting_structure": "a calculated one from the Open Quantum Materials Database"}, "values": {"conductivity_W_per_m_K": 2.3, "conductivity_by_axis_W_per_m_K": {"a": 2.5, "b": 1.9, "c": 2.1}, "principal_conductivities_W_per_m_K": [1.9, 2.4, 2.6], "isotopically_pure_conductivity_W_per_m_K": 2.3, "conductivity_in_100_nm_grains_W_per_m_K": 2.1, "conductivity_by_axis_within_one_100_nm_grain_W_per_m_K": {"a": 2.3, "b": 1.8, "c": 2.0}, "frequency_below_which_heat_is_carried_in_100_nm_grains_cm-1": {"50%": 89, "90%": 306}, "percent_of_heat_by_the_lowest_three_branches_in_100_nm_grains": 65, "lattice_thermal_diffusivity_mm2_per_s": 0.73, "isochoric_heat_capacity_MJ_per_m3_K": 3.12, "heat_carriers": {"median_free_path_nm": 5.2, "median_speed_km_per_s": 3.1, "median_lifetime_ps": 1.8, "percent_of_heat_capacity_that_carries_half_the_heat": 1.6}, "frequency_below_which_heat_is_carried_cm-1": {"50%": 83, "90%": 286}, "percent_of_heat_by_frequency_cm-1": {"0 to 50": 21, "50 to 100": 41, "100 to 150": 16, "150 to 200": 5, "200 to 250": 5, "250 to 300": 3, "300 to 350": 3, "350 to 400": 3, "over 400": 4}, "percent_of_heat_by_branch": {"1": 20, "2": 29, "3": 19, "4": 5, "5": 3, "6": 2, "7 to 42": 21}, "modes_that_carry_the_most_heat": [{"branch": 3, "at": "q = (0, 0, 1/7)", "equivalent_wavevectors": 2, "frequency_cm-1": 49, "speed_km_per_s": 6.3, "lifetime_ps": 7.7, "percent_of_heat": 2.6}, {"branch": 3, "at": "q = (0, 1/9, −2/63)", "equivalent_wavevectors": 2, "frequency_cm-1": 54, "speed_km_per_s": 5.9, "lifetime_ps": 6.5, "percent_of_heat": 2.2}, {"branch": 3, "at": "q = (1/9, 0, 0)", "equivalent_wavevectors": 2, "frequency_cm-1": 54, "speed_km_per_s": 6.8, "lifetime_ps": 4.2, "percent_of_heat": 1.8}, {"branch": 3, "at": "q = (1/9, 0, 1/7)", "equivalent_wavevectors": 2, "frequency_cm-1": 54, "speed_km_per_s": 6.0, "lifetime_ps": 4.8, "percent_of_heat": 1.6}, {"branch": 2, "at": "q = (0, 1/9, 1/9)", "equivalent_wavevectors": 2, "frequency_cm-1": 29, "speed_km_per_s": 3.4, "lifetime_ps": 14, "percent_of_heat": 1.6}, {"branch": 2, "at": "q = (1/9, 1/9, 1/9)", "equivalent_wavevectors": 2, "frequency_cm-1": 38, "speed_km_per_s": 3.6, "lifetime_ps": 13, "percent_of_heat": 1.5}, {"branch": 2, "at": "q = (1/9, 0, 0)", "equivalent_wavevectors": 2, "frequency_cm-1": 28, "speed_km_per_s": 3.6, "lifetime_ps": 9.6, "percent_of_heat": 1.2}, {"branch": 3, "at": "q = (1/9, −1/9, 2/63)", "equivalent_wavevectors": 2, "frequency_cm-1": 62, "speed_km_per_s": 5.2, "lifetime_ps": 4.8, "percent_of_heat": 1.1}], "heat_capacity_weighted_anharmonic_linewidth_percent_of_frequency": 4.4, "cubic_forces_at_classical_thermal_displacements_percent_of_harmonic": 18, "four_phonon_percent_of_heat_carrying_phonons_scattering": 36, "tunnelling_percent_of_conductivity": 23}, "ground_state": {"method": "r²SCAN", "program": "dft", "energy_above_hull_meV_per_atom": 0, "magnetic_order": "none"}, "notes_on_the_results": {"notes": ["The direction of the lowest principal value lies 23° from b.", "The conductivity would be 57% higher without four-phonon scattering, and unchanged in the relaxation-time approximation.", "Our own correction for the longest sound waves, which phono3py's mesh samples poorly, gives 8% of the conductivity.", "The grains' walls are taken to scatter every phonon. The conductivity in grains includes 0.52 W/(m K) of tunnelling, which was calculated again with the walls' scattering added to the modes' widths. The values by axis within one grain include tunnelling.", "Tunnelling isn't calculated again for the mean values without four-phonon scattering and with one isotope of each element, but is held at 0.52 W/(m K).", "By the fitted force constants, the lowest optical mode at Γ is 77 cm⁻¹, with 84% of its kinetic energy on O (40% on O2 and 37% on O3) and 10% on S; and the lowest mode of the waves that double the cell, at q = (0, 1/2, 0), is 64 cm⁻¹, with 76% of its kinetic energy on O (40% on O2 and 25% on O3) and 12% on Ga (12% on Ga2). A mode can be low because its atoms are heavy, so these shares needn't show which atom is held most loosely.", "At 600 K its phonons are strongly damped. Heat then also shifts their frequencies, which is left out, and can change the value by a third or more.", "A separate calculation of its harmonic spectrum, by frozen waves, found no imaginary mode at its own wavevectors."]}, "run_times": {"this_property": ["Drawing of randomly displaced supercells: 2 s on 4 vCPUs (Intel Xeon).", "r²SCAN single point, 72 runs: from 6 s (56 atoms, 2×2×2 k-mesh) to 15 s (70 atoms, 12 k-points) on 16 vCPUs, summing to 10 min.", "r²SCAN single point, 74 runs: from 9 s (42 atoms, 4 k-points) to 23 s (42 atoms, 12 k-points) on 4 vCPUs, summing to 21 min.", "r²SCAN DFPT permittivity and Born charges with their ground state (14 atoms, 72 k-points, further k-points of its own for the field's response): 17 s on 16 vCPUs (AMD EPYC).", "phono3py and FourPhonon, phonon Boltzmann transport with three-phonon scattering and randomly sampled four-phonon processes, after a fit of force constants to given forces (14 atoms, 567 three-phonon q-points): 7.5 min on 16 vCPUs (Intel Xeon).", "Together these used 6.2 vCPU-hours."]}}